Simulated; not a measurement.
{"formula": "Fr2LiEuBr6", "space_group": "Fm-3m", "property": "relaxed structure and formation energy", "method": {"name": "r²SCAN+rVV10", "program": "dft", "known_error": "On compounds with a large volume per atom in our tests, it missed measured formation enthalpies by 0.06 eV per atom and volumes by 1.7% on average."}, "notes": ["DFT took every step of the relaxation. No distortion of lower symmetry was looked for, except any that an order of spins or orbitals brings, so the crystal may be unstable against one.", "The values with spin–orbit coupling rest on a further run, with no atom moved and the spins started along c. All the others leave it out.", "The hull is built from a list of measured and predicted phases of these elements, in the same method. Most of those were relaxed by a learned potential and then loosely by DFT, which in a few left the potential's cell as it was.", "Our list of phases has no other structure of this formula, so none was compared.", "Nearly all the compounds of Fr from which the hull is built are copies of like elements' compounds, so a missing competing phase is likelier than usual.", "r²SCAN puts Eu's filled 4f levels too high, which narrows the gap of a compound of divalent Eu or closes it, and its volume can be 5% too small. It also binds trivalent Eu too weakly, by about 0.6 eV for each Eu atom beyond its usual error, in our test against measurement.", "Francium has no stable isotope, so this crystal is radioactive.", "Its gap is called direct or indirect in the zone of the magnetic cell, which is twice as large as the crystal's primitive cell and folds its bands.", "Beside the open 4f shell of trivalent Ce, Eu or Yb, the gap in r²SCAN+rVV10 usually opens at the 4f levels, and was 4 to 8 times too narrow in our tests on five oxides.", "r²SCAN+rVV10 can choose the wrong magnetic order, or give one to a crystal that really has none."], "caution": "Some of these results are doubtful; see the notes after them.", "values": {"formation_energy_eV_per_atom": -1.939, "energy_above_hull_meV_per_atom": 0, "band_gap_eV": 0.2, "gap_is_direct": false, "least_direct_gap_eV": 0.23, "density_g_per_cm3": 5.26, "volume_Å3_per_atom": 34.21, "magnetic_order": "antiferromagnetic", "kind_of_order_is_decided_in_this_method": true, "net_moment_μB_per_formula_unit": 0.0, "formation_energy_with_spin_orbit_eV_per_atom": -1.943, "band_gap_with_spin_orbit_eV": 0.15, "dimensions_of_bonding": 3, "is_polar": false, "nearest_neighbours_Å": {"Li–Br": 2.71, "Eu–Br": 2.84, "Fr–Br": 3.93}, "neighbours": {"Fr": "12 Br at 3.93 Å [FrBr₁₂ cuboctahedron]", "Li": "6 Br at 2.71 Å [LiBr₆ octahedron]", "Eu": "6 Br at 2.84 Å [EuBr₆ octahedron]", "Br": "1 Li at 2.71 Å, 1 Eu at 2.84 Å and 4 Fr at 3.93 Å"}, "lowest_mixture_of_other_formulas": [{"formula": "Fr3Eu2Br9", "space_group": "R-3c", "share_of_atoms": 0.467, "formation_energy_eV_per_atom": -1.95, "structure_is_by_analogy": true}, {"formula": "Fr3EuBr6", "space_group": "P2_1/c", "share_of_atoms": 0.333, "formation_energy_eV_per_atom": -1.974, "structure_is_by_analogy": true}, {"formula": "LiBr", "space_group": "Fm-3m", "share_of_atoms": 0.2, "formation_energy_eV_per_atom": -1.736, "structure_is_from": "the Materials Project"}], "energy_above_that_mixture_meV_per_atom": -23}, "structure": {"cell": {"a": 11.102}, "sites": [["Fr", "8c", 0.25, 0.25, 0.25], ["Li", "4a", 0, 0, 0], ["Eu", "4b", 0.5, 0.5, 0.5], ["Br", "24e", 0.2445, 0, 0]], "relaxed_in": "r²SCAN+rVV10", "before_relaxation": {"source": "a guess, made by putting other elements into another crystal's structure, with its cell estimated from like compounds, by learned potentials and a fit to DFT's volumes", "space_group": "Fm-3m", "cell": {"a": 11.279}, "sites": [["Fr", "8c", 0.25, 0.25, 0.25], ["Li", "4a", 0, 0, 0], ["Eu", "4b", 0.5, 0.5, 0.5], ["Br", "24e", 0.2443, 0, 0]]}}, "notes_on_the_results": {"notes": ["Through its 6 Br, Li shares corners with 6 Eu. Through its 6 Br, Eu shares corners with 6 Li. That count leaves out Fr.", "The formation energy is relative to bcc Fr (a calculated form, as the solid has never been made), bcc Li, distorted bcc Eu (antiferromagnetic in r²SCAN+rVV10) and solid Br₂.", "The relaxed crystal is itself among the listed phases, one built by analogy with a form of Cs₂LiNdBr₆.", "Its Eu has a moment of about 6 μB, which marks it as trivalent, or nearly so. The real trivalent ion has no moment in its ground state, since its orbital moment, which is left out here, cancels its spin. r²SCAN+rVV10 also puts its one empty majority-spin 4f level at or just above the Fermi level, which closes any real gap or makes it far too narrow.", "The spins lie 7.8 Å or more apart and hardly couple, so they would be paramagnetic at all but the lowest temperatures.", "The starting structure's symmetry leaves electrons in a partly filled degenerate level, so strains that split it were tried too, and led to this state.", "A distortion to a lower symmetry strains the crystal by up to 1.2%, which is averaged out in the structure that is given.", "Spin–orbit coupling changes the gap by at most a third, and on average narrows the direct gaps by under a third of the least one, so the bands are taken not to be inverted by it."]}, "run_times": {"relaxation_and_ground_state": ["r²SCAN+rVV10 single point, 11 runs (10 atoms, spin-polarised): from 52 s (5×5×5 k-mesh, light settings) to 99 s (108 k-points, light settings) on 4 vCPUs, summing to 13 min.", "r²SCAN+rVV10 single point, 8 runs (spin-polarised): from 15 s (10 atoms, 128 k-points, light settings) to 90 s (20 atoms, 150 k-points) on 16 vCPUs (AMD EPYC), summing to 5.6 min.", "r²SCAN+rVV10 relaxation, 4 runs (spin-polarised): from 43 s (10 atoms, 7×7×7 k-mesh, 2 steps) to 95 s (20 atoms, 64 k-points, 4 steps) on 16 vCPUs (AMD EPYC), summing to 4.5 min.", "r²SCAN+rVV10 single point with band energies, 3 runs (20 atoms, spin-polarised): from 74 s (25 k-points, bands at 8 k-points) to 2.0 min (64 k-points, bands at 29 k-points) on 16 vCPUs, summing to 4.7 min.", "r²SCAN+rVV10+SOC single point with band energies, 2 runs (20 atoms, 25 k-points): 6.6 min (bands at 8 k-points) and 17 min (with a search for the band edges over many further k-points) on 16 vCPUs (AMD EPYC).", "Together these used 11 vCPU-hours."]}}